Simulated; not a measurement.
{"material": "amorphous Fe₆₇B₂₂C₆Ta₅", "nominal_atomic_percent": {"B": 22.0, "C": 6.0, "Fe": 67.0, "Ta": 5.0}, "how_its_cells_were_made": "The learned potential PET-OMat-S 1.0 cooled 4 melts of about 100 atoms (starting temperature 2400 to 2700 K) at 67 to 73 K/ps, with its pressure corrected to DFT's, to 45% of their starting temperature, and then to 300 K in a few ps. VASP, in r²SCAN at one k-point, with collinear spin from a ferromagnetic start, then relaxed each glass's atoms and volume at 0 K. So fast a quench leaves more disorder than a real glass has, and the composition may really crystallise or unmix.", "cell": "Number 1 of 4. One cell's values scatter about the glass's.", "atoms_in_the_cell": {"B": 21, "C": 6, "Fe": 65, "Ta": 5}, "structure": {"method": "A learned potential's quench, relaxed in r²SCAN by VASP.", "cubic_cell_side_angstrom": 9.995, "positions_angstrom": {"B": [[7.37, 7.24, 1.89], [2.13, 8.96, 1.85], [9.69, 7.48, 6.25], [9.28, 9.15, 4.32], [2.02, 4.85, 7.81], [6.28, 3.93, 8.04], [3.18, 5.07, 6.51], [9.17, 6.84, 1.83], [2.48, 0.71, 5.76], [2.54, 1.46, 8.99], [9.22, 3.9, 6.58], [5.63, 2.46, 1.49], [3.8, 9.71, 2.01], [3.61, 5.65, 2.95], [5.68, 5.18, 4.58], [0.9, 3.97, 4.03], [8.19, 7.07, 5.41], [8.64, 1.9, 8.97], [5.88, 0.53, 8.42], [2.38, 8.48, 7.57], [6.53, 0.83, 4.92]], "C": [[4.51, 6.68, 9.29], [0.99, 3.39, 1.39], [2.26, 7.65, 4.68], [8.89, 9.35, 0.33], [8.34, 6.13, 8.8], [9.33, 1.07, 7.67]], "Fe": [[0.46, 8.37, 0.77], [9.71, 5.69, 5.15], [4.17, 4.82, 8.52], [5.87, 6.51, 0.75], [5.76, 8.47, 8.96], [0.05, 4.94, 2.39], [1.87, 5.78, 4.02], [8.06, 7.68, 9.98], [8.39, 1.12, 4.1], [0.66, 7.79, 3.35], [0.45, 0.22, 3.03], [0.22, 1.78, 5.75], [0.23, 0.58, 9.52], [1.84, 6.76, 6.46], [7.89, 5.32, 0.83], [4.23, 7.33, 7.46], [9.3, 3.23, 0.5], [9.94, 5.7, 7.58], [6.0, 8.88, 1.61], [5.03, 2.35, 8.24], [5.46, 6.87, 3.1], [6.8, 1.83, 9.86], [7.63, 3.22, 2.25], [2.65, 9.97, 3.75], [6.48, 0.97, 2.65], [6.1, 9.5, 6.55], [3.73, 3.99, 4.54], [8.8, 9.62, 6.32], [0.07, 2.52, 2.87], [8.5, 8.83, 2.35], [7.25, 8.77, 4.39], [2.11, 2.16, 4.26], [1.35, 0.37, 7.46], [3.88, 7.99, 0.64], [7.85, 9.86, 8.72], [6.02, 4.06, 0.16], [4.62, 0.62, 0.26], [5.28, 4.29, 2.53], [3.9, 2.95, 0.35], [1.02, 8.98, 5.5], [5.16, 4.23, 6.38], [6.37, 6.02, 8.39], [1.84, 4.32, 9.91], [0.05, 5.98, 9.93], [4.54, 1.39, 5.36], [3.92, 6.37, 5.04], [2.37, 9.32, 9.5], [1.83, 6.55, 1.58], [4.13, 1.87, 2.79], [8.64, 1.01, 1.31], [5.05, 9.38, 3.97], [2.27, 6.72, 8.98], [8.81, 3.53, 4.57], [3.53, 8.78, 5.76], [7.45, 4.96, 6.21], [2.52, 3.92, 2.43], [8.22, 4.19, 8.56], [6.06, 7.03, 5.79], [1.26, 4.17, 5.94], [7.88, 7.63, 7.4], [3.34, 7.76, 3.08], [3.84, 5.44, 0.86], [3.88, 0.16, 7.72], [0.3, 8.17, 8.19], [6.34, 3.06, 4.45]], "Ta": [[1.9, 1.39, 1.27], [0.52, 2.91, 8.21], [2.97, 2.7, 6.98], [7.71, 5.75, 3.56], [7.49, 2.13, 6.86]]}}, "density": {"method": "The volume that VASP's r²SCAN gave after the learned potential's quench.", "known_error": "Against 31 measured amorphous metals it was 3% high on average, and its root-mean-square error in a change was 9%.", "g_per_cm3": 8.04}}